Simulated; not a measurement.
{"formula": "Fe2MnAl", "space_group": "I4mm", "property": "relaxed structure and formation energy", "method": {"name": "r²SCAN", "program": "dft", "known_error": "On magnetic metals in our tests, it missed measured formation enthalpies by 0.08 eV per atom and volumes by 2% on average."}, "notes": ["A learned potential took the relaxation's first steps, and DFT finished it. No distortion of lower symmetry was looked for, except any that an order of spins or orbitals brings, so the crystal may be unstable against one.", "The hull is built from a list of measured and predicted phases of these elements, in the same method. Most of those were relaxed by a learned potential and then loosely by DFT, which in a few left the potential's cell as it was.", "In our tests the cohesive energies of 22 transition metals missed by 0.4 eV per atom on average, and a compound carries its elements' errors in proportion.", "The states at the Fermi level are averaged over about 0.1 eV.", "r²SCAN puts the magnetic metals Cr, Fe and Co too low in energy beside many of their compounds, so one that has been made can seem unstable, most of all where that element is among its competing phases. In our tests, the formation energies of CoSb, Co₂P, Zr₂Co, HfCo₂, FeGe, FeSi and Cr₃Si lay about 0.1 to 0.2 eV per atom above measured ones, but those of Pt's alloys with Cr or Fe (CrPt₃, FePt, FePt₃ and Fe₃Pt) lay about as far below.", "A non-collinear magnetic order, of which none was calculated, may be lower.", "r²SCAN can give a metal moments that are too large, or that the real one lacks, and can choose the wrong order."], "caution": "Some of these results are doubtful; see the notes after them.", "values": {"formation_energy_eV_per_atom": -0.102, "energy_above_hull_meV_per_atom": 80, "cohesive_energy_eV_per_atom": 4.14, "band_gap_eV": 0.0, "states_at_fermi_level_per_eV_per_atom": 0.73, "unenhanced_sommerfeld_coefficient_mJ_per_K2_per_mol_of_atoms": 1.72, "density_g_per_cm3": 6.35, "volume_Å3_per_atom": 12.65, "magnetic_order": "antiferromagnetic", "kind_of_order_is_decided_in_this_method": true, "net_moment_μB_per_formula_unit": 0.0, "dimensions_of_bonding": 3, "is_polar": false, "nearest_neighbours_Å": {"Fe–Fe": 2.56, "Mn–Al": 2.56}, "neighbours": {"Fe": "4 Fe at 2.56 Å, 4 Mn (2 at 2.63 and 2 at 2.66 Å) and 4 Al (2 at 2.64 and 2 at 2.65 Å) [cuboctahedron]", "Mn": "4 Al at 2.56 Å and 8 Fe (4 at 2.63 and 4 at 2.66 Å) [cuboctahedron]", "Al": "4 Mn at 2.56 Å and 8 Fe (4 at 2.64 and 4 at 2.65 Å) [cuboctahedron]"}, "shortest_distances_of_other_pairs_Å": {"Mn–Mn": 3.62, "Al–Al": 3.62}, "lowest_mixture_of_other_formulas": [{"formula": "Fe5Al", "space_group": "C2/m", "share_of_atoms": 0.6, "formation_energy_eV_per_atom": -0.138, "structure_is_by_analogy": true}, {"formula": "Mn3Al", "space_group": "P6_3/mmc", "share_of_atoms": 0.2, "formation_energy_eV_per_atom": -0.168, "structure_is_by_analogy": true}, {"formula": "MnAl", "space_group": "P4/mmm", "share_of_atoms": 0.2, "formation_energy_eV_per_atom": -0.324, "structure_is_from": "the Materials Project"}], "energy_above_that_mixture_meV_per_atom": 80}, "measured": ["Measured on MnFe2Al (Fm-3m): saturation moment per atom 0.3425 μB (2 K, spontaneous magnetization).", "Measured on Fe2MnAl (L21): saturation moment per atom 0.395 μB (spontaneous magnetisation at 4.2 or 5 K)."], "structure": {"cell": {"a": 3.622, "c": 7.716}, "sites": [["Fe", "4b", 0, 0.5, 0], ["Mn", "2a", 0, 0, 0.2472], ["Al", "2a", 0, 0, 0.7484]], "relaxed_in": "r²SCAN", "before_relaxation": {"source": "a calculated one from the Materials Project", "space_group": "Fm-3m", "cell": {"a": 5.652}, "sites": [["Fe", "8c", 0.25, 0.25, 0.25], ["Mn", "4a", 0, 0, 0], ["Al", "4b", 0.5, 0.5, 0.5]]}}, "notes_on_the_results": {"notes": ["In a separate calculation of its elastic constants at 0 K, a strain lowered the structure's energy, so it came out mechanically unstable. These values are for it undistorted.", "The crystal's structure is within 0.1 Å of space group I4/mmm.", "The crystal's relaxation began in space group Fm-3m with 4 atoms in the primitive cell, and didn't keep that symmetry.", "The formation energy is relative to ferromagnetic bcc Fe, antiferromagnetic δ-Mn (lower in r²SCAN than its usual form) and fcc Al.", "Another structure of this formula, one from the Materials Project in space group F-43m, lies 71 meV per atom below the crystal. That structure has a formation energy of −0.173 eV per atom and 12.6 Å³ per atom, and is listed with 4 atoms in its primitive cell. On its own mesh of k-points, that structure's gap is zero in r²SCAN (a full calculation may find another magnetic order)."]}, "run_times": {"relaxation_and_ground_state": ["r²SCAN single point, 25 runs: from 4 s (4 atoms, 1,024 k-points, light settings) to 1.7 min (8 atoms, 512 k-points, spin-polarised, light settings) on 4 vCPUs, summing to 11 min.", "r²SCAN relaxation, 2 runs (4 atoms, spin-polarised, 8 steps): 34 s (9×9×9 k-mesh) and 52 s (1,024 k-points) on 4 vCPUs.", "r²SCAN relaxation, 5 runs (spin-polarised): from 22 s (4 atoms, 16×16×16 k-mesh, 5 steps) to 7.3 min (8 atoms, 392 k-points, 24 steps) on 16 vCPUs, summing to 11 min.", "r²SCAN single point with band energies (8 atoms, 968 k-points, bands at 205 k-points, spin-polarised): 32 s on 16 vCPUs (AMD EPYC).", "Together these used 4.0 vCPU-hours."]}}